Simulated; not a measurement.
{"formula": "Ga3AlN4", "space_group": "Cm", "property": "point defect", "of": {"defect": "Al vacancy"}, "method": {"name": "r²SCAN supercell at one k-point, searched from several starting structures in PBEsol, corrected for its size, and set against HSE06's band edges", "program": "VASP 6.6.1, with our DFT code for the band edges and the permittivity, and pydefect 0.10.1 for the correction", "known_error": "This sort of defect wasn't checked systematically, but donors' levels deeper than 0.1 eV were 0.4 eV from measured ones on average, and anion vacancies' 0.6 eV, and localised holes were up to 0.8 eV too deep; formation energies were 0.5 eV off for Schottky and Frenkel pairs, nearly all in halides, and a like calculation of neutral oxygen vacancies was 0.8 eV off."}, "notes": ["Charges from +3 to −3 were calculated, in a supercell of 72 atoms whose images lie 9.5 Å apart. There, at one mean-value k-point, away from Γ, VASP relaxed 47 defect structures with PBEsol, and then, with r²SCAN, the best at each charge that the defect held. A relaxation stops, often at its first step in the second functional, once it is predicted to gain under 4 meV more in the first or 8 meV in the second, and that gain is counted. One that runs out of steps may have up to 50 meV left. The size correction (after Kumagai and Oba) uses a static permittivity of 9.0 to 10.1 by axis.", "At a charge of −1 or above, the vacancy's holes can bond the anions around it in many ways. So further starting structures brought those anions together, or moved one towards the empty site. The most promising new structures, if any, were also relaxed in r²SCAN, and count where it finds them clearly lower. A still lower one isn't ruled out.", "N₂ is taken as no richer than at 1000 K and 1 bar, and all else is at 0 K.", "The remaining notes are on the crystal's structure and ground state.", "The gap in r²SCAN is typically 20 to 30% too narrow, by our tests."], "caution": "Some of these results are doubtful; see the notes after them.", "values": {"host_band_gap_eV": 3.73, "stable_charges": null, "transition_levels": [{"charges": "+3/+1", "above_valence_band_eV": null, "below_conduction_band_eV": null}, {"charges": "+1/0", "above_valence_band_eV": null, "below_conduction_band_eV": null}, {"charges": "0/-1", "above_valence_band_eV": 1.68, "below_conduction_band_eV": 2.05}, {"charges": "-1/-2", "above_valence_band_eV": null, "below_conduction_band_eV": null}, {"charges": "-2/-3", "above_valence_band_eV": 2.71, "below_conduction_band_eV": 1.02, "kind": "hole localised at the defect"}], "formation_energy_with_fermi_level_at_valence_band_top_eV": {"+3": 5.26, "+2": 6.1, "+1": null, "0": 7.17, "-1": 8.85, "-2": 10.82, "-3": 13.52}, "formation_energy_with_fermi_level_in_mid_gap_eV": 6.98, "growth_for_these_energies": {"favours_the_defect": "most", "chemical_potentials_from_elements_at_0_K_eV": {"Al": -2.23}, "in_equilibrium_with": ["N₂ gas at 1000 K and 1 bar", "solid AlN from the Materials Project"]}, "opposite_growth": {"chemical_potentials_from_elements_at_0_K_eV": {"Al": -1.96}, "in_equilibrium_with": ["elemental Ga", "solid AlN from the Materials Project", "solid GaN from the Materials Project"], "adds_to_formation_energy_eV": 0.28}, "unpaired_electrons": {"+3": 0, "+1": 0, "0": 3, "-1": 2, "-2": 1, "-3": 0}, "capture_of_a_carrier": {"charge_before": 0, "captures": "electron", "zero_phonon_line_eV": 2.05, "relaxation_energy_eV": 0.35, "mean_phonon_energy_meV": 62, "huang_rhys_factor": 5.6, "classical_barrier_to_nonradiative_capture_eV": 2.09, "emission_peak_if_radiative_eV": 1.71, "emission_width_at_300_K_eV": 0.38}}, "structure": {"cell": {"a": 11.647, "b": 3.164, "c": 5.477, "beta": 118.05}, "sites": [["Ga", "2a", 0, 0, 0], ["Ga", "2a", 0.2487, 0, 0.5817], ["Ga", "2a", 0.498, 0, 0.4964], ["Al", "2a", 0.7482, 0, 0.0808], ["N", "2a", 0.1908, 0, 0.1837], ["N", "2a", 0.4379, 0, 0.7712], ["N", "2a", 0.6879, 0, 0.6937], ["N", "2a", 0.9332, 0, 0.2651]], "relaxed_in": "r²SCAN", "starting_structure": "an ordered model of a disordered alloy, made by putting other elements into a structure from the Materials Project or the Crystallography Open Database and relaxing it with the learned potential PET-OMat"}, "ground_state": {"method": "r²SCAN", "program": "our DFT code", "energy_above_hull_meV_per_atom": 4, "magnetic_order": "none"}, "notes_on_the_results": {"notes": ["Aligned by the mean electrostatic potential, HSE06's valence-band top lies 0.59 eV below r²SCAN's, and its conduction-band bottom 0.26 eV above r²SCAN's, whose gap is 2.89 eV with the supercell's settings. Unless it is said below, a deep level stays put while those edges move, so its depth changes by that edge's shift.", "The level (−1/−2) isn't settled, since if the localised hole comes out too deep, it comes out too near the valence band. The crossing (−1/−3) doesn't depend on that, and lies 2.34 eV above the valence-band top. At the level (−2/−3) the hole is localised on a single N (one with 1 Al and 2 Ga neighbours). Its energy is taken from the orbital that it empties, in the distorted cell with that orbital filled, since r²SCAN would spread it out, and moves with the valence-band top from r²SCAN to HSE06.", "At a charge of −3, its 4 nearest N (at first 1.90 Å away) move about 0.2 Å outwards. At a charge of −1, with two unpaired electrons and 79% of the atoms' spin on four N, its 4 nearest N (at first 1.90 Å away) move about 0.2 Å outwards. At a charge of 0, with three unpaired electrons and 81% of the atoms' spin on four N, its 4 nearest N (at first 1.90 Å away) move about 0.25 Å outwards. At a charge of +3, one N atom nearby moves 2.0 Å, into the empty site, and then has 3 N at 1.53 to 1.57 Å. At a charge of −2 the defect has the localised hole. 63% of its orbital is on one N, with 13% in all on two more N nearby. The first N's bond to Al, of 1.80 Å, lengthens by 0.06 Å, and its 2 bonds to Ga, of 1.85 Å, lengthen by 0.06 Å.", "At a charge of +1 it or the atoms near it can rearrange, but the best such structure that was found misses being stable by 0.40 eV where it comes nearest: one N atom nearby moves 2.1 Å, into the empty site, and then has 2 N at 1.42 to 1.45 Å.", "These energies put the crystal 4 meV per atom above its competing phases of other formulas, which is within the functional's error, so it is taken as level with them, which narrows the chemical potentials' range or fixes them.", "At a charge of 0 the defect can capture an electron from the conduction-band bottom, which frees 2.05 eV. The atoms then move, by 0.9 amu^½ Å in mass-weighted distance, and give 0.35 eV to phonons, so the emission peaks at 1.71 eV. Of that relaxation, 0.17 eV is the correction for the cell's size, mostly for the ions' polarisation beyond it. The motion and its forces are only those within the cell. By the forces that set off that motion, the phonons' mean energy is 62 meV, and so the Huang–Rhys factor is 5.6. That makes the band 0.35 eV wide at half its height in the cold, and 0.38 eV at 300 K. The two states' parabolas cross 2.1 eV up, which is the classical barrier to capture without light. Any error in HSE06's gap passes into these energies. Stiff modes rule the phonons' mean energy, so the Huang–Rhys factor is a lower bound. In our tests in GaN, this method's emission peaks were 0.15 to 0.9 eV too low.", "The closed shell at a charge of +1 came out unstable beside a stable open one, from whose structure it wasn't started. So a lower form or spin of it may have been missed, and its energy and levels aren't settled.", "These numbers aren't settled, and are only for information. The charges that came out stable are +3, 0, −1, −2 and −3. With the Fermi level at the valence-band top, the formation energy came out at 6.94 eV at a charge of +1. Counted from the valence-band top, the runs put the level (+3/0) at 0.64 eV and the level (−1/−2) at 1.97 eV.", "The size correction reaches 2.7 eV, so the energy at a charge of −3 is less sure. Each charge's spin was chosen at a k-point that splits degenerate levels, and in PBEsol unless another came close there, so a higher one may be the true one. At a charge of +3 it has in effect become N on Al's site beside a vacancy of N. No barrier to that change was calculated, so a plain vacancy may persist, with other levels. Only the nearest neighbours are listed, so longer bonds may be left out. HSE06 often makes so wide a gap too narrow, by a few tenths of an eV or, in the widest, by over 2 eV, so levels may lie further from one edge or both than is given, and one just inside the true gap may be missed. The edges' error also passes into the formation energies of charged states, and of those with a shallow or localised carrier.", "Another form of this crystal is 1 meV per atom lower, so this one may be unstable to a distortion that this supercell can't hold."]}, "run_times": {"this_property": ["Our DFT code, r²SCAN single point (8 atoms, 120 k-points): 7 s on 4 vCPUs (AMD EPYC).", "Our DFT code, HSE06 single point (8 atoms, 135 k-points): 28 s on 16 vCPUs (AMD EPYC).", "Our DFT code, r²SCAN single point with band energies (8 atoms, 243 k-points, bands at 4 k-points): 7 s on 4 vCPUs (AMD EPYC).", "Our DFT code, r²SCAN DFPT Γ-point phonons, permittivity and Born charges with their ground state (8 atoms, 200 k-points, further k-points of its own for the field's response): 19 s on 16 vCPUs (AMD EPYC).", "pydefect, finite-size charge corrections, 58 runs: 2 to 4 s each on 4 vCPUs, summing to 2.2 min.", "Its runs, timed or not, include those on the perfect crystal, and any on an element, but not those behind its hull of competing phases."]}}